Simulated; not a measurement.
{"formula": "SrAl12O19", "space_group": "P6_3mc", "property": "Bader charges", "method": {"name": "r²SCAN, with Bader's analysis of the density", "program": "our DFT code", "known_error": "In our tests on over 100 crystals, our DFT code's and VASP's mean charges of an element differed by 0.01 e in the median, and by about 0.3 e at most, in perchlorates, where our DFT code's match a calculation with all the electrons."}, "notes": ["A Bader charge is not an oxidation state: in a salt it's usually smaller, and in an alloy it also counts how the atoms share the space.", "Our own script averages the atoms' charges, and gives any maximum of the density on a bond between two like atoms of a non-metal or metalloid to those atoms.", "The remaining notes are on the crystal's structure and ground state.", "The gap in r²SCAN is typically 20 to 30% too narrow, by our tests."], "structure": {"cell": {"a": 5.567, "c": 22.023}, "sites": [["Sr", "2b", "1/3", "2/3", 0.0002], ["Al", "2a", 0, 0, 0.0132], ["Al", "2a", 0, 0, 0.2527], ["Al", "2b", "1/3", "2/3", 0.2807], ["Al", "2b", "1/3", "2/3", 0.4433], ["Al", "2b", "1/3", "2/3", 0.5621], ["Al", "2b", "1/3", "2/3", 0.7245], ["Al", "6c", 0.1676, 0.8324, 0.8612], ["Al", "6c", 0.1693, 0.8307, 0.1445], ["O", "2a", 0, 0, 0.1027], ["O", "2a", 0, 0, 0.3989], ["O", "2b", "1/3", "2/3", 0.1981], ["O", "2b", "1/3", "2/3", 0.8068], ["O", "6c", 0.1546, 0.8454, 0.7001], ["O", "6c", 0.1555, 0.8445, 0.3035], ["O", "6c", 0.1809, 0.8191, 0.5036], ["O", "6c", 0.4976, 0.5024, 0.1047], ["O", "6c", 0.4979, 0.5021, 0.9007]], "relaxed_in": "r²SCAN", "starting_structure": "a calculated one from the Alexandria database"}, "values": {"mean_charges_e": {"Sr": 1.64, "Al": 2.58, "O": -1.72}, "mean_basin_volumes_Å3": {"Sr": 15.5, "Al": 3.3, "O": 12.7}}, "ground_state": {"method": "r²SCAN", "program": "our DFT code", "energy_above_hull_meV_per_atom": 0, "magnetic_order": "none"}, "run_times": {"this_property": ["Our DFT code, r²SCAN single point with Bader charges (64 atoms, 98 k-points): 29 s on 16 vCPUs (AMD EPYC)."]}}